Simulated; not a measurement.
{"formula": "ZnAlSbTe", "space_group": "R3m", "property": "point defect", "of": {"defect": "Fe on Zn's site"}, "method": {"name": "HSE06 supercell at one k-point, with the atoms held where r²SCAN+rVV10 left them after a search in PBEsol, and corrected for its size", "program": "VASP 6.6.1, with our DFT code for the band gap and the permittivities, and pydefect 0.10.1 for the correction", "known_error": "Twelve levels of V to Ni in five semiconductors, none an oxide or halide, lay 0.2 eV too near the valence band on average and up to 0.75."}, "notes": ["Charges from +2 to −4 were calculated, in a supercell of 48 atoms whose images lie 11.5 Å apart. There, at one mean-value k-point, away from Γ, VASP relaxed 37 defect structures with PBEsol, and then, with r²SCAN+rVV10, the best at each charge that the defect held. A relaxation stops, often at its first step in the second functional, once it is predicted to gain under 4 meV more in the first or 8 meV in the second, and that gain is counted. One that runs out of steps may have up to 50 meV left. The size correction (after Kumagai and Oba) uses a static permittivity of 11.0 to 11.2 by axis.", "Where Fe has a partly filled d or f shell, its levels are less sure, since its structures and spins come from semilocal functionals, and a hybrid too can misplace such a shell.", "An electron that might trap itself beside it wasn't sought. Only the nearest neighbours are listed, so longer bonds may be left out.", "The remaining notes are on the crystal's structure and ground state.", "The gap in r²SCAN+rVV10 is typically 20 to 30% too narrow, by our tests.", "With spin–orbit coupling a gap in r²SCAN+rVV10 is usually too narrow, so it needn't be nearer the real one than the gap without."], "values": {"host_band_gap_eV": 2.05, "stable_charges": [0, -1], "transition_levels": [{"charges": "0/-1", "above_valence_band_eV": 1.47, "below_conduction_band_eV": 0.58}]}, "structure": {"cell": {"a": 4.33, "c": 21.197}, "sites": [["Zn", "3a", 0, 0, 0], ["Al", "3a", 0, 0, 0.4969], ["Sb", "3a", 0, 0, 0.1229], ["Te", "3a", 0, 0, 0.6225]], "relaxed_in": "r²SCAN+rVV10", "starting_structure": "a calculated one from the Alexandria database"}, "ground_state": {"method": "r²SCAN+rVV10", "program": "our DFT code", "energy_above_hull_meV_per_atom": 9, "magnetic_order": "none"}, "notes_on_the_results": {"notes": ["VASP then ran HSE06 on four of the defect's structures and on the perfect cell, with the atoms held. Those are the states that were stable in r²SCAN or might become so, with any other spin that lay lowest in PBEsol but that neither of the two could hold, and the hybrid hasn't tested any other charge. The valence-band top is the perfect cell's highest level, moved by r²SCAN's step from its k-point to the true top, and the gap of 2.1 eV is HSE06's by our DFT code. These values leave out spin–orbit coupling, which narrows the ground state's gap by 0.22 eV.", "As the Fermi level rises through the gap, the defect's charge goes from 0 to −1. (0/−1) lies 1.47 eV above the valence-band top and 0.58 eV below the conduction-band bottom. No positive state was found to be stable in the gap (though the crossing (+1/0) lies only 0.31 eV inside the valence band).", "Counting from the valence-band top, the study from r²SCAN+rVV10's energies, in the same gap, has (+1/0) at 0.09 eV; (0/−1) at 1.16 eV.", "At a charge of 0, with four unpaired electrons and 97% of the atoms' spin on one Fe, it has 1 Sb at 2.63 Å and 3 Te at 2.65 Å, where Zn had 1 Sb at 2.60 Å and 3 Te at 2.67 Å. At a charge of −1, with three unpaired electrons and 98% of the atoms' spin on one Fe, it has 1 Sb at 2.61 Å and 3 Te at 2.61 Å, where Zn had 1 Sb at 2.60 Å and 3 Te at 2.67 Å.", "In HSE06 some of the charge is in a band at a charge of +2, so that state is left out."]}, "run_times": {"this_property": ["Our DFT code, r²SCAN single point, 2 runs (4 atoms): 4 s (108 k-points) and 7 s (392 k-points) on 4 vCPUs (Intel Xeon 6975P-C).", "Our DFT code, r²SCAN single point with band energies, 3 runs (4 atoms): from 6 s (196 k-points, bands at 4 k-points) to 7 s (108 k-points, bands at 9 k-points) on 4 vCPUs, summing to 20 s.", "Our DFT code, HSE06 single point (4 atoms, 108 k-points): 27 s on 16 vCPUs (AMD EPYC).", "Our DFT code, r²SCAN DFPT Γ-point phonons, permittivity and Born charges with their ground state (4 atoms, 196 k-points, further k-points of its own for the field's response): 30 s on 16 vCPUs (AMD EPYC).", "pydefect, finite-size charge corrections, 42 runs: 2 to 3 s each on 4 vCPUs (AMD EPYC), summing to 87 s.", "Its runs, timed or not, include those on the perfect crystal, and the semilocal search for the defect's structures."]}}